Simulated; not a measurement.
{"material": "Pd(001) on Mo-ended SrMoO₃(001) (cubic perovskite structure)", "family": "metal films on metallic oxides", "design": {"metal": "Pd(001)", "substrate": "SrMoO3(001):Mo"}, "interface": "Pd(001) on Mo-ended SrMoO₃(001) (cubic perovskite structure)", "metal_structure": "fcc", "model": "A clean film on a clean face, at 0 K. It is strained to a common cell with at least six of its atoms to a layer, and never to a smaller one or a multiple of that, even where the two lattices match, so it usually meets the face at many different sites. The work of adhesion is the work to part them, or twice the metal's surface energy if that is less. The contact angle follows from it by the Young–Dupré equation.", "method": "r²SCAN+rVV10 with PAW at 450 eV, in the DFT code. The learned potential PET-MAD searched for the face's reconstruction and the film's placing, and DFT relaxed the lowest that it found, with the ceramic's lower half held and the film's outer layers rigid. There is no dipole correction. Each material's crystal and surface energy, and an insulator's band edges, were calculated once beforehand, and aren't among this design's timed runs.", "check_against_measurements": {"summary": "No measurement of wetting was found for these crystals, so the values are unchecked. On insulating oxides and halides, the same method's changes were 0.73 J/m² off, against 0.84 for predicting none.", "properties": {}}, "warnings": ["This face's ending names its highest atoms, or an ionic crystal's highest cation, which needn't make up its whole outer plane."], "caution": "Some of these results are doubtful; see the notes after them.", "work_of_adhesion_J_per_m2": 2.29, "work_to_part_J_per_m2": 2.29, "work_to_part_before_sides_relax_J_per_m2": 3.0, "work_to_part_by_PET_MAD_J_per_m2": 1.75, "given_back_as_sides_relax_J_per_m2": {"film": 0.06, "ceramic": 0.65}, "contact_angle_degrees": 85, "metal_surface_energy_J_per_m2": 2.1, "ceramic_surface_energy_mean_of_both_faces_J_per_m2": 1.56, "first_layer_above_highest_ceramic_atom_angstrom": 2.16, "first_layer_to_nearest_ceramic_atom": {"Pd–Sr": {"least_angstrom": 4.17, "mean_angstrom": 4.42, "film_atoms": 10, "film_atoms_near_the_least": 9, "near_means_within_angstrom": 0.35}, "Pd–O": {"least_angstrom": 2.35, "mean_angstrom": 2.61, "film_atoms": 10, "film_atoms_near_the_least": 8, "near_means_within_angstrom": 0.35}, "Pd–Mo": {"least_angstrom": 2.36, "mean_angstrom": 2.67, "film_atoms": 10, "film_atoms_near_the_least": 9, "near_means_within_angstrom": 0.35}}, "in_the_top_angstrom_of_a_cell_of_the_bare_face": "2 O and 1 Mo", "area_angstrom2": 78.4, "film_principal_strains": [0.0178, 0.0178], "angle_as_laid_between_film_shortest_in_plane_bond_and_face_shortest_repeat_degrees": 8.1, "k_mesh": [3, 3, 1], "crystals": ["SrMoO₃ is indexed in Pm-3m, with a = 3.961 Å, as DFT relaxed it. It started from the Materials Project's entry mp-18747, which PET-MAD relaxed first."], "structure_relaxed_by_PET_MAD": {"cell_angstrom": [[3.961, 7.922, 0.0], [-7.922, 3.961, 0.0], [0.0, 0.0, 29.018]], "elements": ["Sr", "Sr", "Sr", "Sr", "Sr", "O", "O", "O", "O", "O", "Mo", "Mo", "Mo", "Mo", "Mo", "O", "O", "O", "O", "O", "O", "O", "O", "O", "O", "Sr", "Sr", "Sr", "Sr", "Sr", "O", "O", "O", "O", "O", "Mo", "Mo", "Mo", "Mo", "Mo", "O", "O", "O", "O", "O", "O", "O", "O", "O", "O", "Sr", "Sr", "Sr", "Sr", "Sr", "O", "O", "O", "O", "O", "Mo", "Mo", "Mo", "Mo", "Mo", "O", "O", "O", "O", "O", "O", "O", "O", "O", "O", "Pd", "Pd", "Pd", "Pd", "Pd", "Pd", "Pd", "Pd", "Pd", "Pd", "Pd", "Pd", "Pd", "Pd", "Pd", "Pd", "Pd", "Pd", "Pd", "Pd", "Pd", "Pd", "Pd", "Pd", "Pd", "Pd", "Pd", "Pd", "Pd", "Pd", "Pd", "Pd", "Pd", "Pd", "Pd", "Pd", "Pd", "Pd", "Pd", "Pd"], "positions_angstrom": [[-1.969, 5.946, 5.728], [-1.969, 9.906, 5.728], [-5.93, 5.946, 5.728], [1.992, 5.946, 5.728], [-1.969, 1.985, 5.728], [-3.965, 3.96, 5.5], [-3.965, 7.921, 5.5], [3.957, 7.921, 5.5], [-0.004, 3.96, 5.5], [-0.004, 7.921, 5.5], [-3.962, 3.962, 7.504], [-3.962, 7.923, 7.504], [-0.0, 0.001, 7.504], [-0.0, 3.962, 7.504], [-0.0, 7.923, 7.504], [-1.981, 3.962, 7.519], [-1.981, 7.923, 7.519], [-5.942, 3.962, 7.519], [1.98, 3.962, 7.519], [1.98, 7.923, 7.519], [-3.961, 5.942, 7.52], [-3.961, 9.903, 7.52], [0.0, 1.981, 7.52], [0.0, 5.942, 7.52], [-3.96, 1.981, 7.52], [-1.98, 5.941, 9.514], [-1.98, 9.902, 9.514], [-5.941, 5.942, 9.514], [1.98, 5.941, 9.514], [-1.98, 1.98, 9.514], [-3.961, 3.961, 9.514], [-3.961, 7.922, 9.514], [0.0, 0.0, 9.514], [-0.0, 3.961, 9.514], [-0.0, 7.922, 9.514], [-3.959, 3.955, 11.486], [-3.962, 7.921, 11.473], [-0.003, 0.007, 11.486], [-0.008, 3.959, 11.487], [0.005, 7.925, 11.486], [-1.982, 3.964, 11.445], [-1.976, 7.92, 11.466], [-5.942, 3.962, 11.491], [1.976, 3.965, 11.465], [1.982, 7.922, 11.444], [-3.961, 5.936, 11.461], [-3.956, 9.906, 11.468], [0.004, 1.982, 11.441], [0.002, 5.942, 11.492], [-3.959, 1.98, 11.444], [-2.004, 5.919, 13.592], [-1.955, 9.886, 13.592], [-5.972, 5.962, 13.593], [1.989, 5.971, 13.59], [-1.984, 1.982, 13.662], [-3.898, 3.915, 13.467], [-3.963, 7.909, 13.414], [-7.989, 4.026, 13.465], [-0.051, 3.896, 13.468], [0.054, 7.992, 13.467], [-4.001, 3.956, 15.514], [-3.965, 7.928, 15.434], [-7.884, 3.971, 15.512], [-0.011, 4.004, 15.515], [0.007, 7.888, 15.516], [-2.019, 3.989, 15.464], [-1.994, 7.892, 15.309], [-5.943, 3.964, 15.228], [-5.933, 7.968, 15.311], [2.017, 7.908, 15.467], [-4.002, 5.958, 15.328], [-3.927, 9.898, 15.287], [0.026, 2.024, 15.475], [-0.004, 5.947, 15.226], [-3.98, 1.949, 15.465], [-1.223, 7.587, 17.722], [-1.476, 4.75, 17.648], [-1.995, 2.005, 17.856], [1.466, 7.178, 17.653], [-3.967, 7.954, 17.871], [-4.327, 5.206, 17.714], [-4.744, 2.515, 17.652], [1.215, 4.345, 17.725], [-7.165, 5.46, 17.647], [-3.616, 10.694, 17.738], [0.358, 8.749, 19.671], [-0.012, 5.965, 19.625], [-0.382, 3.185, 19.67], [-0.814, 0.4, 19.675], [-2.367, 9.17, 19.675], [-2.75, 6.345, 19.671], [-3.173, 3.618, 19.668], [-5.196, 9.55, 19.677], [-5.572, 6.724, 19.67], [-5.951, 3.992, 19.624], [-1.202, 7.552, 21.572], [-1.598, 4.78, 21.572], [-1.994, 2.007, 21.572], [1.571, 7.156, 21.572], [-3.975, 7.948, 21.572], [-4.371, 5.176, 21.572], [-4.767, 2.403, 21.572], [1.175, 4.383, 21.572], [-7.143, 5.572, 21.572], [-3.578, 10.721, 21.572], [0.382, 8.74, 23.518], [-0.014, 5.968, 23.518], [-0.41, 3.195, 23.518], [-0.806, 0.422, 23.518], [-2.39, 9.136, 23.518], [-2.786, 6.364, 23.518], [-3.182, 3.591, 23.518], [-5.163, 9.533, 23.518], [-5.559, 6.76, 23.518], [-5.955, 3.987, 23.518]]}, "structure_relaxed_by_DFT": {"cell_angstrom": [[3.961, 7.922, 0.0], [-7.922, 3.961, 0.0], [0.0, 0.0, 29.018]], "elements": ["Sr", "Sr", "Sr", "Sr", "Sr", "O", "O", "O", "O", "O", "Mo", "Mo", "Mo", "Mo", "Mo", "O", "O", "O", "O", "O", "O", "O", "O", "O", "O", "Sr", "Sr", "Sr", "Sr", "Sr", "O", "O", "O", "O", "O", "Mo", "Mo", "Mo", "Mo", "Mo", "O", "O", "O", "O", "O", "O", "O", "O", "O", "O", "Sr", "Sr", "Sr", "Sr", "Sr", "O", "O", "O", "O", "O", "Mo", "Mo", "Mo", "Mo", "Mo", "O", "O", "O", "O", "O", "O", "O", "O", "O", "O", "Pd", "Pd", "Pd", "Pd", "Pd", "Pd", "Pd", "Pd", "Pd", "Pd", "Pd", "Pd", "Pd", "Pd", "Pd", "Pd", "Pd", "Pd", "Pd", "Pd", "Pd", "Pd", "Pd", "Pd", "Pd", "Pd", "Pd", "Pd", "Pd", "Pd", "Pd", "Pd", "Pd", "Pd", "Pd", "Pd", "Pd", "Pd", "Pd", "Pd"], "positions_angstrom": [[-1.969, 5.946, 5.728], [-1.969, 9.906, 5.728], [-5.93, 5.946, 5.728], [1.992, 5.946, 5.728], [-1.969, 1.985, 5.728], [-3.965, 3.96, 5.5], [-3.965, 7.921, 5.5], [3.957, 7.921, 5.5], [-0.004, 3.96, 5.5], [-0.004, 7.921, 5.5], [-3.962, 3.962, 7.504], [-3.962, 7.923, 7.504], [-0.0, 0.001, 7.504], [-0.0, 3.962, 7.504], [-0.0, 7.923, 7.504], [-1.981, 3.962, 7.519], [-1.981, 7.923, 7.519], [-5.942, 3.962, 7.519], [1.98, 3.962, 7.519], [1.98, 7.923, 7.519], [-3.961, 5.942, 7.52], [-3.961, 9.903, 7.52], [0.0, 1.981, 7.52], [0.0, 5.942, 7.52], [-3.96, 1.981, 7.52], [-1.98, 5.941, 9.514], [-1.98, 9.902, 9.514], [-5.941, 5.942, 9.514], [1.98, 5.941, 9.514], [-1.98, 1.98, 9.514], [-3.961, 3.961, 9.514], [-3.961, 7.922, 9.514], [0.0, 0.0, 9.514], [0.0, 3.961, 9.514], [0.0, 7.922, 9.514], [-3.96, 3.956, 11.483], [-3.962, 7.922, 11.471], [-0.004, 0.007, 11.483], [-0.007, 3.959, 11.484], [0.005, 7.925, 11.483], [-1.982, 3.962, 11.438], [-1.976, 7.918, 11.46], [-5.943, 3.962, 11.484], [1.973, 3.966, 11.46], [1.98, 7.922, 11.437], [-3.967, 5.936, 11.458], [-3.958, 9.909, 11.462], [-0.0, 1.982, 11.436], [-0.002, 5.942, 11.484], [-3.963, 1.981, 11.438], [-1.999, 5.929, 13.56], [-1.968, 9.89, 13.557], [-5.959, 5.957, 13.561], [1.989, 5.959, 13.558], [-1.982, 1.982, 13.622], [-3.902, 3.908, 13.448], [-3.964, 7.916, 13.387], [-7.985, 4.025, 13.447], [-0.061, 3.9, 13.449], [0.056, 7.985, 13.446], [-4.002, 3.952, 15.499], [-3.966, 7.927, 15.419], [-7.886, 3.97, 15.497], [-0.014, 4.003, 15.499], [0.005, 7.887, 15.497], [-2.023, 3.97, 15.431], [-2.0, 7.912, 15.215], [-5.944, 3.962, 15.14], [-5.93, 7.941, 15.215], [2.017, 7.916, 15.429], [-3.98, 5.96, 15.226], [-3.951, 9.89, 15.203], [0.006, 2.022, 15.435], [-0.006, 5.945, 15.138], [-3.971, 1.943, 15.427], [-1.215, 7.59, 17.666], [-1.48, 4.746, 17.602], [-1.993, 2.002, 17.791], [1.469, 7.175, 17.601], [-3.966, 7.942, 17.782], [-4.32, 5.189, 17.658], [-4.738, 2.504, 17.607], [1.206, 4.33, 17.662], [-7.168, 5.452, 17.598], [-3.62, 10.689, 17.671], [0.358, 8.747, 19.604], [-0.007, 5.961, 19.569], [-0.374, 3.174, 19.603], [-0.816, 0.386, 19.604], [-2.372, 9.17, 19.594], [-2.741, 6.344, 19.592], [-3.164, 3.616, 19.603], [-5.199, 9.538, 19.593], [-5.566, 6.713, 19.59], [-5.951, 3.984, 19.569], [-1.197, 7.546, 21.484], [-1.593, 4.773, 21.484], [-1.989, 2.001, 21.484], [1.575, 7.15, 21.484], [-3.97, 7.942, 21.484], [-4.366, 5.169, 21.484], [-4.762, 2.397, 21.484], [1.179, 4.377, 21.484], [-7.139, 5.566, 21.484], [-3.574, 10.715, 21.484], [0.387, 8.734, 23.43], [-0.009, 5.962, 23.43], [-0.405, 3.189, 23.43], [-0.801, 0.416, 23.43], [-2.386, 9.13, 23.43], [-2.782, 6.358, 23.43], [-3.178, 3.585, 23.43], [-5.158, 9.526, 23.43], [-5.554, 6.754, 23.43], [-5.95, 3.981, 23.43]]}, "notes_on_the_results": {"known_limit": "There is no Hubbard U, and no spin unless the metal is a magnet, so the oxide's metal ions at the cut face may be poorly described. "}, "run_times": ["search of a film's placings with PET-MAD (115 atoms): 107 s on 16 vCPUs (AMD EPYC).", "r²SCAN+rVV10 relaxation of a slab, 5 runs (40 to 115 atoms): 42 to 693 s each on 16 vCPUs (AMD EPYC, Intel Xeon)."]}